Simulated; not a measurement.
{"formula": "Sc5SnS4", "space_group": "I4/m", "property": "optical response and colour of a metal", "method": {"name": "r²SCAN", "program": "our DFT code", "known_error": "In our tests on 21 metals, its reflectance near 633 nm missed the measured one by 4 percentage points in the median, but by 19 to 28 in copper, TiN and AuAl₂, and in an earlier test by 38 in VN."}, "notes": ["The spectrum is that of independent particles, without local fields or spin–orbit coupling. The free electrons' damping isn't calculated, but taken as 0.1 eV. The transitions between bands are smeared by 0.1 eV, and their lifetimes, which would smooth peaks and dips, are left out.", "A reflectance is a flat surface's at normal incidence, and the colour is that of its mirror reflection in daylight. They and ε are means over polarisations. The film is free-standing and has that mean ε, and the sunlight is AM1.5G. The sphere is far smaller than the wavelength, and a value for a range is a mean over photon energy.", "The lowest plasmon is taken as the first energy at which ε₁ rises through zero with an ε₂ under 2, or under 5 if that zero is sharp. The strongest peak of energy loss can lie far higher. Over 8 eV ε₁ often grazes zero, so the plasmon can be many eV wide, and another zero could have counted. Its energy hasn't been tested against measurement."], "structure": {"cell": {"a": 8.464, "c": 5.385}, "sites": [["Sc", "2a", 0, 0, 0], ["Sc", "8h", 0.1873, 0.3959, 0], ["Sn", "2b", 0, 0, 0.5], ["S", "8h", 0.1037, 0.6989, 0]], "relaxed_in": "r²SCAN", "starting_structure": "a guess, made by putting other elements into a known structure and scaling its cell"}, "values": {"unscreened_plasma_energy_of_free_electrons_eV": 4.21, "least_unscreened_plasma_energy_over_polarisations_eV": 4.03, "polarisation_of_plasmon_and_onset": "along c", "lowest_plasmon_eV": 18.37, "interband_onset_eV": null, "reflectance_percent": {"450 nm": 39, "550 nm": 40, "633 nm": 36, "650 nm": 35}, "permittivity_at_633_nm": {"ε1": 4.2, "ε2": 9.7}, "interband_ε2": {"0.5 eV": 37, "0.75 eV": 15, "1 eV": 6.6, "1.25 eV": 4.7, "1.5 eV": 5.0, "2 eV": 9.8, "3 eV": 7.6, "5 eV": 5.2}, "colour_CIELAB": {"L*": 69, "a*": -4, "b*": 0, "C*": 4}, "sunlight_absorbed_by_an_opaque_piece_percent": 51, "daylight_through_a_10_nm_film_percent": 39, "width_of_hyperbolic_range_eV": 0.0, "absorption_of_a_small_sphere_in_water_um2_per_um3": {"400 to 700 nm": 21, "700 to 1350 nm": 15}, "mean_interband_ε2_from_800_to_2500_nm": 11}, "ground_state": {"method": "r²SCAN", "program": "our DFT code", "energy_above_hull_meV_per_atom": 95, "magnetic_order": "none"}, "repeats": [{"of": "a metal's optical spectrum", "report": ["Where the record gives no value, any figure that this repeat has for it isn't a value either.", "Optical spectrum by independent particles, in VASP with r²SCAN, on the structure that r²SCAN relaxed in our DFT code, without local fields or spin–orbit coupling. It takes from our DFT code what the highest bands add to ε₁. The free electrons' damping isn't calculated, but taken as 0.1 eV. VASP smears the transitions by 0.25 eV, against 0.1 in our DFT code, so more of the lowest ones' absorption can show at 0.5 eV.", "The free electrons' plasma energy is 4.12 eV (3.9 across c and 4.6 along c). The plasmon is given for light polarised along c, where the crystal conducts best. That polarisation's ε₁ first rises through zero at 1.46 eV, but with an ε₂ of 6.4 that is too damped to count as a plasmon. The lowest zero that is sharp, or has little loss, is the plasmon at 18.44 eV.", "The transitions between bands give a mean ε₂ of 46 at 0.5 eV, 8.2 at 1 eV, 9.4 at 2 eV, 7.6 at 3 eV and 5.1 at 5 eV. Up to 8 eV, it has peaks of 10 at 2.3 eV and 7.0 at 5.8 eV. For light polarised along c, their ε₂ is already over 1 at 0.3 eV, the lowest energy that is looked at, so no onset is given. A clear window, in which it stays under 1 just above the plasmon, is looked for only where the plasmon lies under 5 eV.", "At 633 nm (1.96 eV) the mean ε is 3.5 + 9.4i, which carries no surface plasmon at this wavelength, so that the quality −ε₁/ε₂ counts as 0, and a flat surface reflects 36%, as a mean over polarisations.", "It reflects 38% at 450 nm, 39% at 550 nm and 35% at 650 nm, with a dip to 33% at 738 nm. In daylight that is a lightness L* of 68, with a* = −3 (red is positive and green negative) and b* = 0 (yellow is positive and blue negative), for a chroma of 3.", "An opaque piece absorbs 51% of sunlight (AM1.5G), and a free film 10 nm thick, with its ε averaged over directions, would pass 41% of daylight.", "A sphere of it in water, far smaller than the wavelength, has a cross-section for absorption, in μm² for each μm³, of 22 from 400 to 700 nm and 14 from 700 to 1350 nm, as means over photon energy. Between 0.5 and 5 eV its most prominent peak is at 4.06 eV, where it is 51 and ε is 0.51 + 4.2i for the polarisation that absorbs most. The sphere's plasmon needs ε₁ near −3.5 and a small ε₂.", "From 800 to 2500 nm the transitions between bands give a mean ε₂ of 13. Within that range their ε₂ is 46 at 0.5 eV, 17 at 0.75 eV, 8.2 at 1 eV, 5.6 at 1.25 eV and 6.1 at 1.5 eV.", "From 1.46 eV to 1.55 eV, ε₁ is negative for one polarisation and positive for another. But to count as hyperbolic it has to be larger in size than ε₂ in both, and no such range is 0.05 eV wide. Within that stretch it comes nearest at 1.50 eV, where ε is −0.92 + 6.6i across c and 0.76 + 6.6i along c.", "These values are from the mean of the spectra on several k-meshes, whose plasma energies are 4.1, 4.1 and 4.2 eV."]}], "notes_on_the_results": {"notes": ["The free electrons' plasma energy is 4.21 eV (4.0 across c and 4.5 along c). The plasmon is given for light polarised along c, where the crystal conducts best. That polarisation's ε₁ first rises through zero at 1.46 eV, but with an ε₂ of 5.6 that is too damped to count as a plasmon. The lowest zero that is sharp, or has little loss, is the plasmon at 18.37 eV.", "Up to 8 eV, the mean ε₂ of the transitions between bands has local peaks of 11 at 2.2 eV and 7.1 at 5.8 eV. For light polarised along c, the ε₂ of the transitions between bands is already over 1 at 0.3 eV, the lowest energy that is looked at, so no onset is given. A clear window, in which it stays under 1 just above the plasmon, is looked for only where the plasmon lies under 5 eV.", "At 633 nm, depending on the polarisation, it reflects 35% across c and 38% along c, a contrast of 3 points.", "Between 0.5 and 5 eV, a small sphere of it in water absorbs with its most prominent peak at 4.07 eV, where its cross-section for each volume is 56 μm² per μm³ and ε is 0.02 + 3.9i for the polarisation that absorbs most. The sphere's plasmon needs ε₁ near −3.5 and a small ε₂.", "From 3.92 eV to 4.06 eV, ε₁ is negative for one polarisation and positive for another. But to count as hyperbolic it has to be larger in size than ε₂ in both, and no such range is 0.05 eV wide. Within that stretch it comes nearest at 4.00 eV, where ε is 0.48 + 5.1i across c and −0.20 + 4.6i along c."]}, "run_times": {"this_property": ["Our DFT code, r²SCAN single point with independent-particle optics (10 atoms, 320 k-points, 80-point k-mesh for the optics, 130 bands, k·p interpolation between the k-points): 82 s on 4 vCPUs (AMD EPYC)."]}}